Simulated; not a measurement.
{"formula": "Zn3InGa3", "space_group": "P6_3/mmc", "property": "orbital make-up of the electronic states", "method": {"name": "r²SCAN, with Löwdin's projections of the states", "program": "our DFT code", "known_error": "In our tests on 61 crystals, our DFT code and VASP agreed within 0.05 eV on a centre and 1 point on a share nine times in ten, but another choice of orbitals often changes a share by 10 to 60% of itself, and typically moves a centre by 0.1 eV, or by 0.3 for an early metal's d and 0.7 for a metal's p."}, "notes": ["Our DFT code projects the states on free atoms' orbitals, made orthogonal by Löwdin's method, and our own script averages over energy, so counts and shares are approximate.", "A shell's centre is the mean energy of the middle 80% of its filled states, over all its element's atoms, and its marks are the means around their 10% and 90% points. Its count includes its share of the bonds, so a formally empty shell has one too.", "In our tests against measurement (in arXiv:1505.05245 and arXiv:2007.11150), r²SCAN put the d states of Zn and Cd 1.6 to 3.2 eV too high.", "Energies are from the Fermi level, and states are counted down to −17 eV. A shell may have gaps between its marks, so its centre is a mean and needn't be a level. Weight in a distant band can pull a mark far out, and the centre too.", "Densities of states are of both spins, and are converged to about 5%, except beside narrow peaks and in dips. Those at the Fermi level are averaged over about 0.1 eV, so beside a steep edge they take in its tail.", "The rest of the states lies in shells that aren't named, such as most elements' outer s, or in no orbital, as between the atoms. Most metals' empty p shells aren't projected on, so their neighbours' counts and shares take in part of that weight.", "These states are calculated without spin–orbit coupling, which would split In 5p."], "structure": {"cell": {"a": 7.88, "c": 4.736}, "sites": [["Zn", "6h", 0.5459, 0.0918, 0.25], ["In", "2c", "1/3", "2/3", 0.25], ["Ga", "6h", 0.8857, 0.7714, 0.25]], "relaxed_in": "r²SCAN", "starting_structure": "a calculated one from the Alexandria database"}, "values": {"filled_shells": {"Zn 3d": {"electrons_per_atom": 10.0, "centre_eV": -7.83, "lower_mark_eV": -8.2, "upper_mark_eV": -7.4}, "In 5s": {"electrons_per_atom": 1.6, "centre_eV": -5.35, "lower_mark_eV": -8.9, "upper_mark_eV": -1.5}, "In 5p": {"electrons_per_atom": 2.6, "centre_eV": -3.5, "lower_mark_eV": -8.1, "upper_mark_eV": -0.7}, "Ga 4s": {"electrons_per_atom": 1.3, "centre_eV": -5.81, "lower_mark_eV": -10.2, "upper_mark_eV": -1.6}, "Ga 4p": {"electrons_per_atom": 2.2, "centre_eV": -3.94, "lower_mark_eV": -8.9, "upper_mark_eV": -0.7}}, "states_at_the_fermi_level_per_eV_per_atom": 0.35, "mean_states_per_eV_per_atom_in_ranges_from_the_fermi_level": {"−1.5 to 0 eV": 0.33, "−0.3 to 0 eV": 0.3, "0 to 0.3 eV": 0.38, "0 to 1.5 eV": 0.35}, "shares_at_the_fermi_level_percent": {"Ga 4p": 42, "In 5p": 17, "Ga 4s": 12, "In 5s": 5, "Zn 3d": 1, "the rest": 21}, "states_at_the_fermi_level_per_eV_per_atom_of_its_element": {"Zn 3d": 0.012, "In 5s": 0.14, "In 5p": 0.42, "Ga 4s": 0.1, "Ga 4p": 0.35}}, "ground_state": {"method": "r²SCAN", "program": "our DFT code", "energy_above_hull_meV_per_atom": 91, "magnetic_order": "none"}, "notes_on_the_results": {"notes": ["Within 1.5 eV of the Fermi level the density of states, per eV and atom and averaged over about 0.1 eV, is highest (0.42) at +1.10 eV. Within 1.5 eV of the Fermi level it is lowest (0.25) at +0.70 eV."]}, "run_times": {"this_property": ["Our DFT code, r²SCAN single point with density of states (14 atoms, 200 k-points, 1,400-point k-mesh for the density of states): 17 s on 16 vCPUs (AMD EPYC)."]}}